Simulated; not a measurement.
{"formula": "HfRu", "space_group": "Pm-3m", "property": "surface energy and work function", "of": {"face": "(1 1 0)", "termination": "HfRu, with HfRu at 2.29 Å beneath it as cut"}, "method": {"name": "r²SCAN on a slab", "program": "dft", "known_error": "In our r²SCAN tests, work functions were 0.2 eV too low on average and up to 0.7 (37 faces of 16 crystals), and five elements' mean surface energies within 21% of measurement; compounds' are untested."}, "notes": ["The surface stress is rough: in our test on one face of a metal, it went from 0.8 to 1.9 N/m with the mesh and the thickness.", "The cut breaks 27.1 Hf–Ru (2.80 Å), 13.5 Hf–Hf (3.23 Å) and 13.5 Ru–Ru (3.23 Å) bonds per nm², for the two new faces together.", "The slab is bare and stoichiometric. A learned potential (PET-OMat) chose its cut and starting positions, from which r²SCAN relaxed it. A reconstruction may have been missed, and no other thickness was tried.", "The values leave out spin–orbit coupling."], "structure": {"cell": {"a": 3.231}, "sites": [["Hf", "1a", 0, 0, 0], ["Ru", "1b", 0.5, 0.5, 0.5]], "relaxed_in": "r²SCAN", "starting_structure": "a measured one from the Crystallography Open Database", "slab": {"atoms": 14, "thickness_A": 16.0, "surface_cell": {"a": 3.23, "b": 4.57, "gamma": 90.0}}}, "values": {"surface_energy_J_per_m2": 2.54, "work_function_eV": 4.36, "tensile_surface_stress_averaged_over_directions_N_per_m": 3.1, "outer_atoms_move_out_from_slab_middle_A": {"Hf": 0.01, "Ru": -0.17}}, "ground_state": {"method": "r²SCAN", "program": "dft", "energy_above_hull_meV_per_atom": 0, "magnetic_order": "none"}, "run_times": {"this_property": ["The learned potential PET-OMat, first guess at the structure, which DFT may not use (2 atoms): 10 s on 4 vCPUs (AMD EPYC).", "The learned potential PET-OMat, screening and relaxations of candidate slabs, 3 runs (at most 112 atoms): from 13 s (1 face) to 46 s (7 faces) on 16 vCPUs, summing to 81 s.", "r²SCAN relaxation in a fixed cell (14 atoms, 96 k-points, cell with vacuum, 4 steps): 66 s on 4 vCPUs (Intel Xeon 6975P-C).", "r²SCAN relaxation in a fixed cell, 3 runs (cell with vacuum): from 22 s (20 atoms, 64 k-points, 4 steps) to 50 s (32 atoms, 40 k-points, 5 steps) on 16 vCPUs (AMD EPYC), summing to 96 s.", "r²SCAN single point, 6 runs: from 16 s (4 atoms, 3,024 k-points) to 81 s (14 atoms, 204 k-points, cell with vacuum) on 4 vCPUs, summing to 4.4 min.", "r²SCAN single point, 2 runs (cell with vacuum): 27 s (20 atoms, 144 k-points) and 61 s (32 atoms, 84 k-points) on 16 vCPUs (AMD EPYC).", "Together these used 93 vCPU-minutes.", "These runs were for 4 cuts of its faces together."]}}